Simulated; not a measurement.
{"formula": "Ba2YVO6", "space_group": "Fm-3m", "property": "relaxed structure and formation energy", "method": {"name": "r²SCAN", "program": "dft", "known_error": "On oxides and halides in our tests, it missed measured formation enthalpies by 0.07 eV per atom and volumes by 1% on average. Its competing phases and elements may have used any of our builds. Put on one zero, their energies agreed within 0.13 meV per atom in nine of ten, but about one magnetic run in fifty ended in another state."}, "notes": ["A learned potential took the relaxation's first steps, and DFT finished it. No distortion of lower symmetry was looked for, except any that an order of spins or orbitals brings, so the crystal may be unstable against one.", "The hull is built from a list of measured and predicted phases of these elements, in the same method. Most of those were relaxed by a learned potential and then loosely by DFT, which in a few left the potential's cell as it was.", "In our tests the cohesive energies of 22 transition metals missed by 0.4 eV per atom on average, and a compound carries its elements' errors in proportion.", "The formation energy is relative to bcc Ba, hcp Y (ferromagnetic in r²SCAN, unlike the real metal; the moments lower that metal by about 40 meV per Y atom), bcc V and O₂ molecules.", "Our list of phases has no other structure of this formula, so none was compared.", "The gap in r²SCAN is typically 20 to 30% too narrow, by our tests."], "values": {"formation_energy_eV_per_atom": -3.201, "energy_above_hull_meV_per_atom": 99, "cohesive_energy_eV_per_atom": 6.19, "band_gap_eV": 1.8, "gap_is_direct": false, "least_direct_gap_eV": 1.85, "density_g_per_cm3": 6.03, "volume_Å3_per_atom": 14.06, "magnetic_order": "none", "dimensions_of_bonding": 3, "is_polar": false, "nearest_neighbours_Å": {"V–O": 1.89, "Y–O": 2.24, "Ba–O": 2.92}, "neighbours": {"Ba": "12 O at 2.92 Å [BaO₁₂ cuboctahedron]", "Y": "6 O at 2.24 Å [YO₆ octahedron]", "V": "6 O at 1.89 Å [VO₆ octahedron]", "O": "1 V at 1.89 Å, 1 Y at 2.24 Å and 4 Ba at 2.92 Å"}, "shortest_distances_of_other_pairs_Å": {"Ba–Y": 3.57, "Ba–V": 3.57}, "lowest_mixture_of_other_formulas": [{"formula": "Ba3V2O8", "space_group": "R-3m", "share_of_atoms": 0.65, "formation_energy_eV_per_atom": -3.145, "structure_is_from": "the Materials Project"}, {"formula": "BaY2O4", "space_group": "Pnma", "share_of_atoms": 0.35, "formation_energy_eV_per_atom": -3.585, "structure_is_from": "the Materials Project"}], "energy_above_that_mixture_meV_per_atom": 99}, "structure": {"cell": {"a": 8.254}, "sites": [["Ba", "8c", 0.25, 0.25, 0.25], ["Y", "4a", 0, 0, 0], ["V", "4b", 0.5, 0.5, 0.5], ["O", "24e", 0.2708, 0, 0]], "relaxed_in": "r²SCAN", "before_relaxation": {"source": "a calculated one from the Alexandria database", "space_group": "Fm-3m", "cell": {"a": 8.358}, "sites": [["Ba", "8c", 0.25, 0.25, 0.25], ["Y", "4a", 0, 0, 0], ["V", "4b", 0.5, 0.5, 0.5], ["O", "24e", 0.2699, 0, 0]]}}, "notes_on_the_results": {"notes": ["Through its 12 O, Ba shares faces with 6 Ba, 4 Y and 4 V, and corners with 12 Ba. Through its 6 O, Y shares faces with 8 Ba, and corners with 6 V. Through its 6 O, V shares faces with 8 Ba, and corners with 6 Y.", "No moments survive from a start with parallel spins.", "The band gap is indirect, from Γ to X. The least direct gap lies at X."]}, "run_times": {"relaxation_and_ground_state": ["The learned potential PET-OMat, first guess at the structure, which DFT may not use (10 atoms): 10 s on 4 vCPUs (AMD EPYC).", "r²SCAN single point, 2 runs (10 atoms): 8 s (4×4×4 k-mesh, spin-polarised) and 10 s (7×7×7 k-mesh) on 4 vCPUs (Intel Xeon).", "r²SCAN relaxation (10 atoms, 4×4×4 k-mesh, 5 steps): 10 s on 4 vCPUs (Intel Xeon).", "r²SCAN single point with band energies, 2 runs (10 atoms, 4×4×4 k-mesh): 10 s (bands at 12 k-points) and 11 s (bands at 33 k-points) on 4 vCPUs (Intel Xeon).", "Together these used 3.9 vCPU-minutes."]}}